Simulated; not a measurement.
{"series": "The resistance that guests add to the Σ5 (310)[001] symmetric tilt boundary of Rh (fcc)", "what_changes": "the guest", "about": "These values are gathered from the members' own records, and the series may have further members that aren't given here. A pair of members is compared in the methods that have both. The methods disagree on it if two put it in opposite orders, each by more than any stated margin, and it's otherwise too close to tell if one is within that margin. Signs are counted likewise. A percentage is null where the mean size is within the margin. Agreement between methods doesn't show that they're right.", "quantities": [{"quantity": "the added specific resistance at 1.09 guests per nm², in fΩ m²", "methods_and_checks": [{"for": ["Ag", "Al", "B", "C", "Cl", "Cu", "F", "H", "Mg", "Mo", "N", "O", "P", "Ru", "S", "Si", "Sn", "Ta", "Ti", "W", "Zn"], "about": "Landauer transmission from plane-wave DFT, in r²SCAN, PBEsol and LAK (the meta-GGA of Lebeda, Aschebrock and Kümmel), across one flat, ordered boundary that r²SCAN relaxed from potentials' proposals. The resistance leaves out the perfect crystals' ballistic one. We found no usable measurement of what a known amount of an impurity adds to a boundary's resistance. On elemental metals' clean boundaries this method missed its lab check, as in earlier studies, since real polycrystals resisted up to several times as much. The guests are an ordered array, relaxed from the lowest site that a dilute search found."}, {"for": ["Co", "Mn", "Ni"], "about": "The resistance leaves out the perfect crystals' ballistic one. We found no usable measurement of what a known amount of an impurity adds to a boundary's resistance. On elemental metals' clean boundaries this method missed its lab check, as in earlier studies, since real polycrystals resisted up to several times as much. The guests are an ordered array, relaxed from the lowest site that a dilute search found."}], "members": [{"member": "Ag", "note": "The clean boundary has 0.525 fΩ m² in r²SCAN. In r²SCAN and PBEsol and LAK this cell or the clean one lacks the second, refined self-consistent run, so their difference is less sure. In the transmission's longer slab r²SCAN leaves a force of 0.12 eV/Å on a relaxed atom.", "r²SCAN": -0.009, "PBEsol": -0.015, "LAK": -0.001}, {"member": "Al", "note": "The clean boundary has 0.525 fΩ m² in r²SCAN. In r²SCAN and PBEsol and LAK this cell or the clean one lacks the second, refined self-consistent run, so their difference is less sure. In the transmission's longer slab r²SCAN leaves a force of 0.11 eV/Å on a relaxed atom.", "r²SCAN": 0.022, "PBEsol": 0.016, "LAK": 0.029}, {"member": "B", "note": "The clean boundary has 0.525 fΩ m² in r²SCAN. In r²SCAN and PBEsol and LAK this cell or the clean one lacks the second, refined self-consistent run, so their difference is less sure. In the transmission's longer slab r²SCAN leaves a force of 0.11 eV/Å on a relaxed atom.", "r²SCAN": 0.006, "PBEsol": 0.004, "LAK": 0.008}, {"member": "C", "note": "The clean boundary has 0.525 fΩ m² in r²SCAN. In r²SCAN and PBEsol and LAK this cell or the clean one lacks the second, refined self-consistent run, so their difference is less sure. In the transmission's longer slab r²SCAN leaves a force of 0.11 eV/Å on a relaxed atom.", "r²SCAN": 0.002, "PBEsol": -0.002, "LAK": 0.005}, {"member": "Cl", "note": "The clean boundary has 0.525 fΩ m² in r²SCAN. From its start at the searched site the grains slid by 0.4 Å, and neighbours' distances changed by up to 0.4 Å. So the boundary has changed its form, and the added resistance includes that. In r²SCAN and PBEsol and LAK this cell or the clean one lacks the second, refined self-consistent run, so their difference is less sure. In the transmission's longer slab r²SCAN leaves a force of 0.12 eV/Å on a relaxed atom.", "r²SCAN": -0.013, "PBEsol": -0.024, "LAK": 0.0}, {"member": "Co", "r²SCAN": 0.009, "PBEsol": -0.005, "LDA": -0.008}, {"member": "Cu", "note": "The clean boundary has 0.525 fΩ m² in r²SCAN. In r²SCAN and PBEsol and LAK this cell or the clean one lacks the second, refined self-consistent run, so their difference is less sure. In the transmission's longer slab r²SCAN leaves a force of 0.11 eV/Å on a relaxed atom.", "r²SCAN": 0.012, "PBEsol": 0.009, "LAK": 0.018}, {"member": "F", "note": "The clean boundary has 0.525 fΩ m² in r²SCAN. In r²SCAN and PBEsol and LAK this cell or the clean one lacks the second, refined self-consistent run, so their difference is less sure. In the transmission's longer slab r²SCAN leaves a force of 0.12 eV/Å on a relaxed atom.", "r²SCAN": -0.027, "PBEsol": -0.033, "LAK": -0.018}, {"member": "H", "note": "The clean boundary has 0.525 fΩ m² in r²SCAN. In r²SCAN and PBEsol and LAK this cell or the clean one lacks the second, refined self-consistent run, so their difference is less sure. In the transmission's longer slab r²SCAN leaves a force of 0.11 eV/Å on a relaxed atom.", "r²SCAN": 0.004, "PBEsol": 0.002, "LAK": 0.006}, {"member": "Mg", "note": "The clean boundary has 0.525 fΩ m² in r²SCAN. In r²SCAN and PBEsol and LAK this cell or the clean one lacks the second, refined self-consistent run, so their difference is less sure. In the transmission's longer slab r²SCAN leaves a force of 0.12 eV/Å on a relaxed atom.", "r²SCAN": -0.018, "PBEsol": -0.026, "LAK": -0.008}, {"member": "Mn", "r²SCAN": -0.005, "PBEsol": -0.013, "LDA": -0.014}, {"member": "Mo", "note": "The clean boundary has 0.525 fΩ m² in r²SCAN. In r²SCAN and PBEsol and LAK this cell or the clean one lacks the second, refined self-consistent run, so their difference is less sure. In the transmission's longer slab r²SCAN leaves a force of 0.11 eV/Å on a relaxed atom.", "r²SCAN": 0.028, "PBEsol": 0.027, "LAK": 0.032}, {"member": "N", "note": "The clean boundary has 0.525 fΩ m² in r²SCAN. In r²SCAN and PBEsol and LAK this cell or the clean one lacks the second, refined self-consistent run, so their difference is less sure. In the transmission's longer slab r²SCAN leaves a force of 0.12 eV/Å on a relaxed atom.", "r²SCAN": 0.008, "PBEsol": 0.005, "LAK": 0.012}, {"member": "Ni", "r²SCAN": -0.001, "PBEsol": -0.008, "LDA": -0.008}, {"member": "O", "note": "The clean boundary has 0.525 fΩ m² in r²SCAN. In r²SCAN and PBEsol and LAK this cell or the clean one lacks the second, refined self-consistent run, so their difference is less sure. In the transmission's longer slab r²SCAN leaves a force of 0.12 eV/Å on a relaxed atom.", "r²SCAN": 0.001, "PBEsol": -0.005, "LAK": 0.008}, {"member": "P", "note": "The clean boundary has 0.525 fΩ m² in r²SCAN. In r²SCAN and PBEsol and LAK this cell or the clean one lacks the second, refined self-consistent run, so their difference is less sure. In the transmission's longer slab r²SCAN leaves a force of 0.11 eV/Å on a relaxed atom.", "r²SCAN": -0.022, "PBEsol": -0.029, "LAK": -0.014}, {"member": "Ru", "note": "The clean boundary has 0.525 fΩ m² in r²SCAN. In r²SCAN and PBEsol and LAK this cell or the clean one lacks the second, refined self-consistent run, so their difference is less sure. In the transmission's longer slab r²SCAN leaves a force of 0.11 eV/Å on a relaxed atom.", "r²SCAN": 0.009, "PBEsol": 0.009, "LAK": 0.012}, {"member": "S", "note": "The clean boundary has 0.525 fΩ m² in r²SCAN. In r²SCAN and PBEsol and LAK this cell or the clean one lacks the second, refined self-consistent run, so their difference is less sure. In the transmission's longer slab r²SCAN leaves a force of 0.11 eV/Å on a relaxed atom.", "r²SCAN": -0.006, "PBEsol": -0.012, "LAK": 0.001}, {"member": "Si", "note": "The clean boundary has 0.525 fΩ m² in r²SCAN. In r²SCAN and PBEsol and LAK this cell or the clean one lacks the second, refined self-consistent run, so their difference is less sure. In the transmission's longer slab r²SCAN leaves a force of 0.11 eV/Å on a relaxed atom.", "r²SCAN": 0.01, "PBEsol": 0.003, "LAK": 0.018}, {"member": "Sn", "note": "The clean boundary has 0.525 fΩ m² in r²SCAN. In r²SCAN and PBEsol and LAK this cell or the clean one lacks the second, refined self-consistent run, so their difference is less sure. In the transmission's longer slab r²SCAN leaves a force of 0.12 eV/Å on a relaxed atom.", "r²SCAN": 0.005, "PBEsol": -0.002, "LAK": 0.013}, {"member": "Ta", "note": "The clean boundary has 0.525 fΩ m² in r²SCAN. In r²SCAN and PBEsol and LAK this cell or the clean one lacks the second, refined self-consistent run, so their difference is less sure. In the transmission's longer slab r²SCAN leaves a force of 0.11 eV/Å on a relaxed atom.", "r²SCAN": 0.036, "PBEsol": 0.035, "LAK": 0.039}, {"member": "Ti", "note": "The clean boundary has 0.525 fΩ m² in r²SCAN. In r²SCAN and PBEsol and LAK this cell or the clean one lacks the second, refined self-consistent run, so their difference is less sure. In the transmission's longer slab r²SCAN leaves a force of 0.11 eV/Å on a relaxed atom.", "r²SCAN": 0.036, "PBEsol": 0.035, "LAK": 0.039}, {"member": "W", "note": "The clean boundary has 0.525 fΩ m² in r²SCAN. In r²SCAN and PBEsol and LAK this cell or the clean one lacks the second, refined self-consistent run, so their difference is less sure. In the transmission's longer slab r²SCAN leaves a force of 0.11 eV/Å on a relaxed atom.", "r²SCAN": 0.03, "PBEsol": 0.029, "LAK": 0.034}, {"member": "Zn", "note": "The clean boundary has 0.525 fΩ m² in r²SCAN. In r²SCAN and PBEsol and LAK this cell or the clean one lacks the second, refined self-consistent run, so their difference is less sure. In the transmission's longer slab r²SCAN leaves a force of 0.11 eV/Å on a relaxed atom.", "r²SCAN": 0.024, "PBEsol": 0.019, "LAK": 0.03}], "agreement": {"margin": 0.016, "PBEsol against r²SCAN": {"on_each_member's_sign": {"agree": 8, "disagree": 0, "too_close_to_tell": 16}, "on_each_pair's_order": {"agree": 144, "disagree": 0, "too_close_to_tell": 132}, "mean_difference": -0.00508, "mean_absolute_difference_as_percent_of_the_mean_size": null, "mean_absolute_difference_in_changes_between_members_as_percent_of_their_mean_size": 19.3}, "LAK against r²SCAN": {"on_each_member's_sign": {"agree": 7, "disagree": 0, "too_close_to_tell": 14}, "on_each_pair's_order": {"agree": 106, "disagree": 0, "too_close_to_tell": 104}, "mean_difference": 0.00595, "mean_absolute_difference_as_percent_of_the_mean_size": null, "mean_absolute_difference_in_changes_between_members_as_percent_of_their_mean_size": 15.7}, "LDA against r²SCAN": {"on_each_member's_sign": {"agree": 0, "disagree": 0, "too_close_to_tell": 3}, "on_each_pair's_order": {"agree": 0, "disagree": 0, "too_close_to_tell": 3}, "mean_difference": -0.011, "mean_absolute_difference_as_percent_of_the_mean_size": null, "mean_absolute_difference_in_changes_between_members_as_percent_of_their_mean_size": null}}}, {"quantity": "the added specific resistance at 4.38 guests per nm², in fΩ m²", "methods_and_checks": [{"for": ["Ag", "Al", "B", "C", "Cl", "Cu", "H", "Mg", "Mo", "N", "O", "P", "Ru", "S", "Si", "Sn", "Ta", "Ti", "W", "Zn"], "about": "Landauer transmission from plane-wave DFT, in r²SCAN, PBEsol and LAK (the meta-GGA of Lebeda, Aschebrock and Kümmel), across one flat, ordered boundary that r²SCAN relaxed from potentials' proposals. The resistance leaves out the perfect crystals' ballistic one. We found no usable measurement of what a known amount of an impurity adds to a boundary's resistance. On elemental metals' clean boundaries this method missed its lab check, as in earlier studies, since real polycrystals resisted up to several times as much. The guests are an ordered array, relaxed from the lowest site that a dilute search found."}, {"for": ["Co", "Mn", "Ni"], "about": "The resistance leaves out the perfect crystals' ballistic one. We found no usable measurement of what a known amount of an impurity adds to a boundary's resistance. On elemental metals' clean boundaries this method missed its lab check, as in earlier studies, since real polycrystals resisted up to several times as much. The guests are an ordered array, relaxed from the lowest site that a dilute search found."}], "members": [{"member": "Ag", "note": "The clean boundary has 0.525 fΩ m² in r²SCAN. From its start at the searched site the grains slid by 0.6 Å, and neighbours' distances changed by up to 0.4 Å. So the boundary has changed its form, and the added resistance includes that. In r²SCAN and PBEsol and LAK this cell or the clean one lacks the second, refined self-consistent run, so their difference is less sure. In the transmission's longer slab r²SCAN leaves a force of 0.12 eV/Å on a relaxed atom.", "r²SCAN": 0.067, "PBEsol": 0.064, "LAK": 0.071}, {"member": "Al", "note": "The clean boundary has 0.525 fΩ m² in r²SCAN. In r²SCAN and PBEsol and LAK this cell or the clean one lacks the second, refined self-consistent run, so their difference is less sure. In the transmission's longer slab r²SCAN leaves a force of 0.12 eV/Å on a relaxed atom.", "r²SCAN": 0.204, "PBEsol": 0.193, "LAK": 0.209}, {"member": "B", "note": "The clean boundary has 0.525 fΩ m² in r²SCAN. In r²SCAN and PBEsol and LAK this cell or the clean one lacks the second, refined self-consistent run, so their difference is less sure. In the transmission's longer slab r²SCAN leaves a force of 0.12 eV/Å on a relaxed atom.", "r²SCAN": 0.022, "PBEsol": 0.016, "LAK": 0.027}, {"member": "C", "note": "The clean boundary has 0.525 fΩ m² in r²SCAN. From its start at the searched site the grains slid by 0.5 Å, and neighbours' distances changed by up to 0.5 Å. So the boundary has changed its form, and the added resistance includes that. In r²SCAN and PBEsol and LAK this cell or the clean one lacks the second, refined self-consistent run, so their difference is less sure. In the transmission's longer slab r²SCAN leaves a force of 0.12 eV/Å on a relaxed atom.", "r²SCAN": 0.091, "PBEsol": 0.075, "LAK": 0.102}, {"member": "Cl", "note": "The clean boundary has 0.525 fΩ m² in r²SCAN. From its start at the searched site the grains slid by 1.2 Å, and neighbours' distances changed by up to 0.8 Å. So the boundary has changed its form, and the added resistance includes that. The methods differ by more than twofold on what the guest adds, so its size is unsettled. In r²SCAN and PBEsol and LAK this cell or the clean one lacks the second, refined self-consistent run, so their difference is less sure. In the transmission's longer slab r²SCAN leaves a force of 0.12 eV/Å on a relaxed atom.", "r²SCAN": 0.079, "PBEsol": 0.042, "LAK": 0.117}, {"member": "Co", "r²SCAN": 0.028, "PBEsol": -0.035, "LDA": -0.048}, {"member": "Cu", "note": "The clean boundary has 0.525 fΩ m² in r²SCAN. In r²SCAN and PBEsol and LAK this cell or the clean one lacks the second, refined self-consistent run, so their difference is less sure. In the transmission's longer slab r²SCAN leaves a force of 0.12 eV/Å on a relaxed atom.", "r²SCAN": 0.066, "PBEsol": 0.055, "LAK": 0.074}, {"member": "H", "note": "The clean boundary has 0.525 fΩ m² in r²SCAN. In r²SCAN and PBEsol and LAK this cell or the clean one lacks the second, refined self-consistent run, so their difference is less sure. In the transmission's longer slab r²SCAN leaves a force of 0.12 eV/Å on a relaxed atom.", "r²SCAN": 0.012, "PBEsol": 0.009, "LAK": 0.015}, {"member": "Mg", "note": "The clean boundary has 0.525 fΩ m² in r²SCAN. From its start at the searched site the grains slid by 0.6 Å, and neighbours' distances changed by up to 0.4 Å. So the boundary has changed its form, and the added resistance includes that. In r²SCAN and PBEsol and LAK this cell or the clean one lacks the second, refined self-consistent run, so their difference is less sure. In the transmission's longer slab r²SCAN leaves a force of 0.13 eV/Å on a relaxed atom.", "r²SCAN": 0.023, "PBEsol": 0.01, "LAK": 0.039}, {"member": "Mn", "r²SCAN": 0.038, "PBEsol": 0.022, "LDA": 0.018}, {"member": "Mo", "note": "The clean boundary has 0.525 fΩ m² in r²SCAN. In r²SCAN and PBEsol and LAK this cell or the clean one lacks the second, refined self-consistent run, so their difference is less sure. In the transmission's longer slab r²SCAN leaves a force of 0.12 eV/Å on a relaxed atom.", "r²SCAN": 0.13, "PBEsol": 0.127, "LAK": 0.131}, {"member": "N", "note": "The clean boundary has 0.525 fΩ m² in r²SCAN. In r²SCAN and PBEsol and LAK this cell or the clean one lacks the second, refined self-consistent run, so their difference is less sure. In the transmission's longer slab r²SCAN leaves a force of 0.13 eV/Å on a relaxed atom.", "r²SCAN": 0.098, "PBEsol": 0.088, "LAK": 0.106}, {"member": "Ni", "r²SCAN": 0.01, "PBEsol": -0.04, "LDA": -0.04}, {"member": "O", "note": "The clean boundary has 0.525 fΩ m² in r²SCAN. From its start at the searched site the grains slid by 0.5 Å, and neighbours' distances changed by up to 0.5 Å. So the boundary has changed its form, and the added resistance includes that. The methods differ by more than twofold on what the guest adds, so its size is unsettled. In r²SCAN and PBEsol and LAK this cell or the clean one lacks the second, refined self-consistent run, so their difference is less sure. In the transmission's longer slab r²SCAN leaves a force of 0.12 eV/Å on a relaxed atom.", "r²SCAN": 0.037, "PBEsol": 0.014, "LAK": 0.06}, {"member": "P", "note": "The clean boundary has 0.525 fΩ m² in r²SCAN. From its start at the searched site the grains slid by 0.8 Å, and neighbours' distances changed by up to 0.7 Å. So the boundary has changed its form, and the added resistance includes that. In r²SCAN and PBEsol and LAK this cell or the clean one lacks the second, refined self-consistent run, so their difference is less sure. In the transmission's longer slab r²SCAN leaves a force of 0.10 eV/Å on a relaxed atom.", "r²SCAN": 0.021, "PBEsol": 0.012, "LAK": 0.032}, {"member": "Ru", "note": "The clean boundary has 0.525 fΩ m² in r²SCAN. In r²SCAN and PBEsol and LAK this cell or the clean one lacks the second, refined self-consistent run, so their difference is less sure. In the transmission's longer slab r²SCAN leaves a force of 0.12 eV/Å on a relaxed atom.", "r²SCAN": 0.047, "PBEsol": 0.047, "LAK": 0.047}, {"member": "S", "note": "The clean boundary has 0.525 fΩ m² in r²SCAN. From its start at the searched site the grains slid by 0.4 Å, and neighbours' distances changed by up to 0.4 Å. So the boundary has changed its form, and the added resistance includes that. In r²SCAN and PBEsol and LAK this cell or the clean one lacks the second, refined self-consistent run, so their difference is less sure. In the transmission's longer slab r²SCAN leaves a force of 0.10 eV/Å on a relaxed atom.", "r²SCAN": 0.122, "PBEsol": 0.096, "LAK": 0.148}, {"member": "Si", "note": "The clean boundary has 0.525 fΩ m² in r²SCAN. In r²SCAN and PBEsol and LAK this cell or the clean one lacks the second, refined self-consistent run, so their difference is less sure. In the transmission's longer slab r²SCAN leaves a force of 0.12 eV/Å on a relaxed atom.", "r²SCAN": 0.101, "PBEsol": 0.091, "LAK": 0.11}, {"member": "Sn", "note": "The clean boundary has 0.525 fΩ m² in r²SCAN. From its start at the searched site the grains slid by 0.6 Å, and neighbours' distances changed by up to 0.4 Å. So the boundary has changed its form, and the added resistance includes that. In r²SCAN and PBEsol and LAK this cell or the clean one lacks the second, refined self-consistent run, so their difference is less sure. In the transmission's longer slab r²SCAN leaves a force of 0.13 eV/Å on a relaxed atom.", "r²SCAN": 0.108, "PBEsol": 0.095, "LAK": 0.122}, {"member": "Ta", "note": "The clean boundary has 0.525 fΩ m² in r²SCAN. In r²SCAN and PBEsol and LAK this cell or the clean one lacks the second, refined self-consistent run, so their difference is less sure. In the transmission's longer slab r²SCAN leaves a force of 0.12 eV/Å on a relaxed atom.", "r²SCAN": 0.154, "PBEsol": 0.15, "LAK": 0.16}, {"member": "Ti", "note": "The clean boundary has 0.525 fΩ m² in r²SCAN. In r²SCAN and PBEsol and LAK this cell or the clean one lacks the second, refined self-consistent run, so their difference is less sure. In the transmission's longer slab r²SCAN leaves a force of 0.12 eV/Å on a relaxed atom.", "r²SCAN": 0.14, "PBEsol": 0.136, "LAK": 0.146}, {"member": "W", "note": "The clean boundary has 0.525 fΩ m² in r²SCAN. In r²SCAN and PBEsol and LAK this cell or the clean one lacks the second, refined self-consistent run, so their difference is less sure. In the transmission's longer slab r²SCAN leaves a force of 0.12 eV/Å on a relaxed atom.", "r²SCAN": 0.141, "PBEsol": 0.137, "LAK": 0.145}, {"member": "Zn", "note": "The clean boundary has 0.525 fΩ m² in r²SCAN. In r²SCAN and PBEsol and LAK this cell or the clean one lacks the second, refined self-consistent run, so their difference is less sure. In the transmission's longer slab r²SCAN leaves a force of 0.12 eV/Å on a relaxed atom.", "r²SCAN": 0.155, "PBEsol": 0.145, "LAK": 0.161}], "agreement": {"margin": 0.016, "PBEsol against r²SCAN": {"on_each_member's_sign": {"agree": 16, "disagree": 1, "too_close_to_tell": 6}, "on_each_pair's_order": {"agree": 201, "disagree": 0, "too_close_to_tell": 52}, "mean_difference": -0.015, "mean_absolute_difference_as_percent_of_the_mean_size": 18.2, "mean_absolute_difference_in_changes_between_members_as_percent_of_their_mean_size": 24.2}, "LAK against r²SCAN": {"on_each_member's_sign": {"agree": 19, "disagree": 0, "too_close_to_tell": 1}, "on_each_pair's_order": {"agree": 148, "disagree": 0, "too_close_to_tell": 42}, "mean_difference": 0.0102, "mean_absolute_difference_as_percent_of_the_mean_size": 11.2, "mean_absolute_difference_in_changes_between_members_as_percent_of_their_mean_size": 15.3}, "LDA against r²SCAN": {"on_each_member's_sign": {"agree": 1, "disagree": 1, "too_close_to_tell": 1}, "on_each_pair's_order": {"agree": 1, "disagree": 0, "too_close_to_tell": 2}, "mean_difference": -0.0487, "mean_absolute_difference_as_percent_of_the_mean_size": 192.1, "mean_absolute_difference_in_changes_between_members_as_percent_of_their_mean_size": 200.0}}}]}